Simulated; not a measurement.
{"formula": "KZnF3", "space_group": "Pm-3m", "property": "electric field gradients and quadrupole couplings", "method": {"name": "r²SCAN", "program": "dft", "known_error": "In our tests on 74 crystals, 83 quadrupole couplings of various elements lay typically 10% from the measured ones, and within 25% four times in five, though small ones can be far off."}, "notes": ["The gradients are for atoms at rest. Vzz is the tensor's principal value of largest size.", "The remaining notes are on the crystal's structure and ground state.", "The gap of a halide in r²SCAN is typically 25 to 35% too narrow, by our tests."], "structure": {"cell": {"a": 4.046}, "sites": [["K", "1a", 0, 0, 0], ["Zn", "1b", 0.5, 0.5, 0.5], ["F", "3c", 0, 0.5, 0.5]], "relaxed_in": "r²SCAN", "starting_structure": "a calculated one from the Open Quantum Materials Database"}, "values": {"sites": {"K": {"Vzz_1e21_V_per_m2": 0.0}, "Zn": {"Vzz_1e21_V_per_m2": 0.0}, "F": {"Vzz_1e21_V_per_m2": 9.29, "asymmetry": 0.0, "Vzz_axis": "along ⟨100⟩ (towards a neighbouring Zn)"}}}, "ground_state": {"method": "r²SCAN", "program": "dft", "energy_above_hull_meV_per_atom": 0, "magnetic_order": "none"}, "notes_on_the_results": {"notes": ["Among the atoms of F, Vzz lies along 3 different directions.", "By Löwdin's projections, F's p orbital along the axis of Vzz holds 1.87 electrons, and the two across it 1.97 each on average. These counts move charge from anions to cations, so they compare only between sites with like neighbours, and to about 0.03 electron. In our tests an imbalance of under 0.2 electron followed the gradient poorly.", "The remaining notes are on the crystal's structure and ground state.", "The crystal's relaxation began in space group I4/mcm with 10 atoms in the primitive cell, and ended within 0.03 Å of the higher symmetry of space group Pm-3m."]}, "run_times": {"this_property": ["r²SCAN single point with electric field gradients (5 atoms, 9×9×9 k-mesh): 5 s on 4 vCPUs (Intel Xeon).", "r²SCAN single point (5 atoms, 9×9×9 k-mesh): 5 s on 4 vCPUs (Intel Xeon).", "Together these used 40 vCPU-seconds."]}}